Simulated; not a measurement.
{"what": "Decomposition of Ni(CH2CHCH2)Cp in the gas", "formula": "NiC8H10", "abbreviations": {"Cp": "cyclopentadienyl, C5H5", "CH2CHCH2": "allyl"}, "about": "The first step by which one uncharged molecule falls into two, in the gas, which competes with atomic layer deposition. Routes of several steps, chains of radicals, reactions between molecules and those on surfaces weren't searched, and any of them can be far faster. The molecule is a precursor, a co-reactant or a possible by-product of a cycle that deposits a conductor, and may never have been made. Formulas show which atoms are joined, and no multiple bonds.", "method": {"program": "The DFT code, in Gaussian basis sets, with all electrons and scalar relativity (X2C), but for the values that are marked as in plane waves.", "search": "The learned potential OrbMol-v2 searched each species' shapes, conformers and spins. It also ranked the breaking of every bond outside a ring, and the usual eliminations, in which an atom or group moves through a ring of up to six to another that then leaves. It sought the saddles of up to six with low products. DFT followed the loss of each ligand from a metal, and what the potential found likeliest of the rest. Retro-ene steps, those that break two bonds of a ring, and most within one alkyl group weren't searched.", "structures": "The lowest few forms of each low spin, and the saddles, were relaxed in PBE0-D3(BJ), which also gave the harmonic vibrations. That used x2c-TZVPPall on C and H, and the energies' basis on other atoms.", "energies": "Single points on those structures, each with a search for lower electronic states, in x2c-TZVPPall (quadruple zeta from K on) with added diffuse functions, and with no counterpoise correction. Open shells are unrestricted, and so is a singlet where that lowers it. Each species has the spin that is lowest in ωB97M-V, which is the main method, and a saddle has the molecule's. ωB97M(2) is a double hybrid, which can fail badly for a partly filled d shell.", "CCSD(T)": "On restricted Hartree–Fock orbitals, in x2c-TZVPPall, plus MP2's change on going to x2c-QZVPPall with added diffuse functions. Hf to Hg instead have cc-pwCVTZ-PP and cc-pwCVQZ-PP, with core potentials. The valence is correlated, with any shells just under it. It isn't extrapolated to a complete basis.", "plane_waves": "Four functionals that are used on metals' surfaces are shown for comparison, and enter no rate. They are PAW single points on the same structures and spins, with 10 Å or more between periodic images, and cutoffs centred on 510 or 570 eV. RPBE has no dispersion, and optB88-vdW is close kin to rev-vdW-DF2, so their agreement shows little.", "thermal_terms": "An ideal gas of rigid rotors with unscaled harmonic vibrations, in one conformer. The entropy of modes under about 100 cm⁻¹ is damped by Grimme's formula. All the methods share these terms, and the spin–orbit shift.", "charges_and_bond_orders": "Intrinsic charges come from the DFT code's own form of intrinsic atomic orbitals, and bond orders are Wiberg–Mayer indices in similar orbitals.", "rates": "A channel with a saddle has transition-state theory's rate, with no tunnelling. One without is a rough ceiling, as no path was calculated: the equilibrium constant, times the rate at which its products would rejoin at every collision of hard spheres 5 Å across. That ceiling and kT/h cap every channel. A barrier to rejoining, a change of spin or the need to line up can make the real rate lower by powers of ten. Each is then slowed to 100 Pa of N2 by Lindemann and Hinshelwood's formula, with strong collisions and harmonic states. They're forward rates alone, and an error of 10 kJ/mol changes one 8-fold at 300 °C. The shared entropies' error can be tenfold too, and isn't in the spread."}, "check_against_measurements": "A check on 9 measured activation energies (of β-hydride elimination from alkyls of B, Al and Ga, and of the decay of SiH4, Si2H6 and GeH4) missed its marks, as only 5 gave a saddle in PBE0. With ωB97M-V added for such saddles, 9 of the same cases give one, and ωB97M-V is off by a mean of 10 kJ/mol (6.3%), and most on Si2H6, whose saddle lies under its products. Its changes between like molecules are 83% off, and too few are clear for a verdict. On 30 measured transition metals' bond enthalpies (nearly all to F, Cl or methyl, and none of them to Zr or Hf), ωB97M-V is off by a mean of 18 kJ/mol (4.8%), and passes the marks that were set beforehand. Those had too few cases like this molecule's fastest channel to check it. Against 5 measured rates of silanes' and aluminium alkyls' eliminations at high pressure, the rates were off by a mean factor of 18.1 in ωB97M-V, 19.8 in PBE0-D3(BJ) and 86.0 in r²SCAN-D4. As free-energy barriers, in ωB97M-V, 8 differences between them of over 0.2 eV (0.68 on average) were 29% off, and 100% had the right sign. So ωB97M-V missed our pass mark (tenfold, with differences under 50% off and 85% right in sign). No transition metal's rate was checked, nor the slowing at low pressure.", "searched": {"starts_of_the_molecule": 74, "channels_ranked_by_the_learned_potential": 11, "saddles_sought": 2, "saddles_that_it_found": 2}, "doubts": ["Some of these results are doubtful; see the notes after them."], "channels": [{"reaction": "Ni(CH2CHCH2)Cp → NiHCp + CH2CCH2", "how": "H moves from C to Ni, in a form in which a ligand has partly or wholly let go of the metal", "products_less_the_molecule": {"enthalpy_at_298_K_kJ_per_mol": {"ωB97M-V": 244.8, "PBE0-D3(BJ)": 256.6, "r²SCAN-D4": 291.4, "ωB97M(2)": 388.1, "CCSD(T)": 314.7}, "agreement": "They agree on its sign, and span 143 kJ/mol, or 59% of ωB97M-V's.", "the_same_in_plane_waves": {"rev-vdW-DF2": 309.1, "r²SCAN+rVV10": 296.6, "optB88-vdW": 298.8, "RPBE": 255.3}, "PBE0-D3(BJ)_entropy_at_298_K_and_1_bar_J_per_mol_K": 189}, "spin": "Reaching the products' lowest spins needs a change of spin, whose crossing wasn't calculated.", "saddle": {"notes": "It's the lowest of 24 tries with the learned potential, refined in PBE0-D3(BJ). It was followed downhill to both sides in PBE0-D3(BJ). At the saddle these bonds of the molecule are already open: Ni–C (2.99 Å). So it may join an isomer of the molecule to a complex of the products. The opening's own barrier wasn't calculated, which makes the rate a ceiling for this route, and another molecule's saddle may be of another kind. In ωB97M-V's enthalpy it lies below the separate products.", "over_the_molecule": {"enthalpy_at_298_K_kJ_per_mol": {"ωB97M-V": 145.7, "PBE0-D3(BJ)": 143.5, "r²SCAN-D4": 129.3, "ωB97M(2)": 140.7, "CCSD(T)": 144.7}, "agreement": "They agree on its sign, and span 16 kJ/mol, or 11% of ωB97M-V's.", "the_same_in_plane_waves": {"rev-vdW-DF2": 123.4, "r²SCAN+rVV10": 130.7, "optB88-vdW": 124.0, "RPBE": 121.5}, "PBE0-D3(BJ)_entropy_at_298_K_and_1_bar_J_per_mol_K": 12}, "in_PBE0-D3(BJ)": {"imaginary_wavenumber_cm⁻¹": 458, "breaking": [{"bond": "C–H", "length_Å": 1.738, "PBE0_order": 0.25}, {"bond": "Ni–C", "length_Å": 2.992, "PBE0_order": 0.1}], "forming": [{"bond": "Ni–H", "length_Å": 1.436, "PBE0_order": 0.54}], "atoms_Å": "Ni 0.000 0.000 0.000; C 0.108 -1.938 0.084; H 1.100 -2.287 0.352; H -0.337 -2.407 -0.788; C -0.704 -1.373 1.065; H -1.427 -0.129 0.089; C -1.399 -1.504 2.176; H -1.873 -0.659 2.658; H -1.508 -2.480 2.637; C 1.466 0.781 -1.278; H 1.874 0.245 -2.120; C 0.330 1.605 -1.286; H -0.300 1.823 -2.132; C 0.131 2.074 0.054; H -0.669 2.722 0.377; C 1.196 1.604 0.859; H 1.323 1.786 1.914; C 1.986 0.760 0.058; H 2.851 0.203 0.384"}}, "ceiling_on_the_forward_rate_at_300_°C": {"log10_per_s_in_100_Pa_of_N2": {"ωB97M-V": -2.6, "PBE0-D3(BJ)": -3.6, "r²SCAN-D4": -6.8, "ωB97M(2)": -15.6, "CCSD(T)": -8.9}, "in_ωB97M-V": {"at_high_pressure": {"log10_per_s": -2.6, "Arrhenius_energy_kJ_per_mol": 243, "log10_of_the_prefactor_per_s": 19.6}, "log10_of_the_share_of_10_Pa_of_this_reactant_that_this_step_alone_would_split_at_equilibrium": -4.2}}}, {"reaction": "Ni(CH2CHCH2)Cp → NiCp + CH2CHCH2", "how": "a ligand leaves the metal", "products_less_the_molecule": {"enthalpy_at_298_K_kJ_per_mol": {"ωB97M-V": 279.4, "PBE0-D3(BJ)": 286.1, "r²SCAN-D4": 343.9, "ωB97M(2)": 412.5, "CCSD(T)": 356.2}, "agreement": "They agree on its sign, and span 133 kJ/mol, or 48% of ωB97M-V's.", "the_same_in_plane_waves": {"rev-vdW-DF2": 358.0, "r²SCAN+rVV10": 349.9, "optB88-vdW": 347.1, "RPBE": 299.6}, "spin–orbit_shift_within_those_kJ_per_mol (only degenerate radicals' and atoms' first-order lowering)": -3.5, "PBE0-D3(BJ)_entropy_at_298_K_and_1_bar_J_per_mol_K": 198}, "ceiling_on_the_forward_rate_at_300_°C": {"log10_per_s_in_100_Pa_of_N2": {"ωB97M-V": -5.3, "PBE0-D3(BJ)": -5.9, "r²SCAN-D4": -11.1, "ωB97M(2)": -17.4, "CCSD(T)": -12.3}, "in_ωB97M-V": {"at_high_pressure": {"log10_per_s": -5.3, "Arrhenius_energy_kJ_per_mol": 278, "log10_of_the_prefactor_per_s": 20.0}, "log10_of_the_share_of_10_Pa_of_this_reactant_that_this_step_alone_would_split_at_equilibrium": -5.5}}}, {"reaction": "Ni(CH2CHCH2)Cp → Ni + cyclo[CH(CH2CHCH2)CHCHCHCH]", "how": "C and C join and leave the same Ni", "products_less_the_molecule": {"enthalpy_at_298_K_kJ_per_mol": {"ωB97M-V": 315.2, "PBE0-D3(BJ)": 327.2, "r²SCAN-D4": 420.4, "ωB97M(2)": 507.0, "CCSD(T)": 416.2}, "agreement": "They agree on its sign, and span 192 kJ/mol, or 61% of ωB97M-V's.", "the_same_in_plane_waves": {"rev-vdW-DF2": 422.2, "r²SCAN+rVV10": 427.6, "optB88-vdW": 403.4, "RPBE": 361.9}, "spin–orbit_shift_within_those_kJ_per_mol (only degenerate radicals' and atoms' first-order lowering)": -7.2, "PBE0-D3(BJ)_entropy_at_298_K_and_1_bar_J_per_mol_K": 160}, "spin": "Reaching the products' lowest spins needs a change of spin, whose crossing wasn't calculated.", "saddle": {"notes": "It's the lowest of 16 tries with the learned potential, refined in PBE0-D3(BJ). Only the potential's own saddle, which lies close by, was followed downhill to both sides. In ωB97M-V's enthalpy it lies below the separate products.", "over_the_molecule": {"enthalpy_at_298_K_kJ_per_mol": {"ωB97M-V": 191.0, "PBE0-D3(BJ)": 184.4, "r²SCAN-D4": 182.5, "ωB97M(2)": 151.2, "CCSD(T)": 195.0}, "agreement": "They agree on its sign, and span 44 kJ/mol, or 23% of ωB97M-V's.", "the_same_in_plane_waves": {"rev-vdW-DF2": 162.9, "r²SCAN+rVV10": 181.7, "optB88-vdW": 167.3, "RPBE": 172.9}, "PBE0-D3(BJ)_entropy_at_298_K_and_1_bar_J_per_mol_K": -13}, "in_PBE0-D3(BJ)": {"imaginary_wavenumber_cm⁻¹": 415, "breaking": [{"bond": "Ni–C", "length_Å": 2.176, "PBE0_order": 0.15}, {"bond": "Ni–C", "length_Å": 2.081, "PBE0_order": 0.09}], "forming": [{"bond": "C–C", "length_Å": 1.877, "PBE0_order": 0.69}], "atoms_Å": "Ni 0.000 0.000 0.000; C -0.688 -1.784 0.557; H -0.335 -1.956 1.570; H -0.617 -2.641 -0.103; C -1.679 -0.815 0.309; H -2.364 -0.892 -0.527; C -1.771 0.348 1.216; H -2.665 0.946 1.064; H -1.619 0.114 2.267; C 0.846 1.708 -0.886; H 1.192 1.800 -1.904; C -0.425 2.013 -0.434; H -1.242 2.369 -1.043; C -0.522 1.736 1.021; H -1.038 2.432 1.680; C 0.831 1.264 1.374; H 1.146 1.004 2.374; C 1.633 1.238 0.234; H 2.675 0.959 0.199"}}, "ceiling_on_the_forward_rate_at_300_°C": {"log10_per_s_in_100_Pa_of_N2": {"ωB97M-V": -10.7, "PBE0-D3(BJ)": -11.8, "r²SCAN-D4": -20.3, "ωB97M(2)": -28.2, "CCSD(T)": -19.9}, "in_ωB97M-V": {"at_high_pressure": {"log10_per_s": -10.7, "Arrhenius_energy_kJ_per_mol": 311, "log10_of_the_prefactor_per_s": 17.7}, "log10_of_the_share_of_10_Pa_of_this_reactant_that_this_step_alone_would_split_at_equilibrium": -8.2}}}, {"reaction": "Ni(CH2CHCH2)Cp → Ni(CH2CHCH2) + Cp", "how": "a ligand leaves the metal", "products_less_the_molecule": {"enthalpy_at_298_K_kJ_per_mol": {"ωB97M-V": 368.1, "PBE0-D3(BJ)": 366.5, "r²SCAN-D4": 408.0, "ωB97M(2)": 485.5, "CCSD(T)": 445.3}, "agreement": "They agree on its sign, and span 119 kJ/mol, or 32% of ωB97M-V's.", "the_same_in_plane_waves": {"rev-vdW-DF2": 401.1, "r²SCAN+rVV10": 415.2, "optB88-vdW": 389.5, "RPBE": 340.4}, "PBE0-D3(BJ)_entropy_at_298_K_and_1_bar_J_per_mol_K": 206}, "ceiling_on_the_forward_rate_at_300_°C": {"log10_per_s_in_100_Pa_of_N2": {"ωB97M-V": -13.0, "PBE0-D3(BJ)": -12.8, "r²SCAN-D4": -16.6, "ωB97M(2)": -23.7, "CCSD(T)": -20.0}, "in_ωB97M-V": {"at_high_pressure": {"log10_per_s": -13.0, "Arrhenius_energy_kJ_per_mol": 366, "log10_of_the_prefactor_per_s": 20.4}, "log10_of_the_share_of_10_Pa_of_this_reactant_that_this_step_alone_would_split_at_equilibrium": -9.4}}}], "these_channels_together": {"conditions": "10 Pa of the vapour in 100 Pa of N2. In ωB97M-V at 300 °C the fastest is Ni(CH2CHCH2)Cp → NiHCp + CH2CCH2, which has only a ceiling. It's for single molecules, with no oligomer counted.", "fastest_of_them_at_300_°C": "the same in every method", "log10_of_the_ceiling_on_the_forward_rate_per_s": {"100 °C": {"ωB97M-V": -14.5, "PBE0-D3(BJ)": -16.1, "r²SCAN-D4": -21.0, "ωB97M(2)": -34.5, "CCSD(T)": -24.3}, "200 °C": {"ωB97M-V": -7.3, "PBE0-D3(BJ)": -8.6, "r²SCAN-D4": -12.4, "ωB97M(2)": -23.1, "CCSD(T)": -15.0}, "300 °C": {"ωB97M-V": -2.6, "PBE0-D3(BJ)": -3.6, "r²SCAN-D4": -6.8, "ωB97M(2)": -15.6, "CCSD(T)": -8.9}, "400 °C": {"ωB97M-V": 0.7, "PBE0-D3(BJ)": -0.2, "r²SCAN-D4": -2.9, "ωB97M(2)": -10.4, "CCSD(T)": -4.7}}, "spread_across_methods_in_powers_of_ten": {"100 °C": 20.1, "200 °C": 15.8, "300 °C": 13.0, "400 °C": 11.1}, "°C_at_which_the_ceiling_on_the_forward_rate_reaches_0.01_per_s": {"ωB97M-V": 315, "PBE0-D3(BJ)": 345, "r²SCAN-D4": 430, "ωB97M(2)": 660, "CCSD(T)": 485}, "°C_at_which_Ni(CH2CHCH2)Cp → NiHCp + CH2CCH2_alone_would_split_1%_of_10_Pa_of_its_reactant_at_equilibrium": {"ωB97M-V": 440, "PBE0-D3(BJ)": 475, "r²SCAN-D4": 575, "ωB97M(2)": "over 800", "CCSD(T)": 645}}, "species": [{"species": "Ni(CH2CHCH2)Cp", "spin_in_ωB97M-V": "singlet", "spins_relaxed_in_DFT": ["singlet", "triplet"], "in_PBE0-D3(BJ)": {"ligands": [{"ligand": "CH2CHCH2", "count": 1, "distances_Å": {"Ni–C": [1.918, 1.973, 1.973]}, "summed_bond_order": 1.35, "intrinsic_charge_e": -0.32}, {"ligand": "Cp", "count": 1, "distances_Å": {"Ni–C": [2.066, 2.066, 2.092, 2.159, 2.162]}, "summed_bond_order": 0.86, "intrinsic_charge_e": -0.56}], "centre's_charge_e": {"intrinsic": 0.88, "Bader": 0.58}, "dipole_moment_D": 0.6, "highest_filled_level_eV": -5.54, "orbital_gap_eV": 4.66, "zero_point_energy_kJ_per_mol": 407.2, "entropy_at_298_K_J_per_mol_K": 379, "atoms_Å": "Ni 0.000 0.000 0.000; C -0.388 -1.851 -0.564; H 0.405 -2.457 -0.135; H -0.617 -2.054 -1.603; C -1.382 -1.302 0.272; H -2.357 -1.034 -0.120; C -0.943 -0.826 1.524; H -1.610 -0.222 2.128; H -0.182 -1.371 2.074; C 1.377 0.790 -1.322; H 1.874 0.216 -2.089; C 0.174 1.546 -1.501; H -0.402 1.605 -2.412; C -0.145 2.137 -0.276; H -1.013 2.739 -0.060; C 0.861 1.754 0.670; H 0.890 2.053 1.706; C 1.845 0.986 0.000; H 2.745 0.579 0.431"}}, {"species": "NiCp", "spin_in_ωB97M-V": "doublet", "spins_relaxed_in_DFT": ["doublet", "quartet"], "other_low_spins'_electronic_energies_over_it_kJ_per_mol": {"quartet": {"ωB97M-V": 62.7, "PBE0-D3(BJ)": 36.4, "r²SCAN-D4": 17.5, "ωB97M(2)": 68.2}}, "in_PBE0-D3(BJ)": {"ligands": [{"ligand": "Cp", "count": 1, "distances_Å": {"Ni–C": [2.119, 2.127, 2.135, 2.146, 2.148]}, "summed_bond_order": 0.93, "intrinsic_charge_e": -0.82}], "centre's_charge_e": {"intrinsic": 0.82, "Bader": 0.54}, "atoms_Å": "Ni 0.000 0.000 0.000; C -0.473 1.239 -1.664; H -1.413 1.742 -1.834; C 0.657 1.784 -1.000; H 0.736 2.773 -0.577; C 1.681 0.792 -1.018; H 2.673 0.904 -0.606; C 1.205 -0.340 -1.744; H 1.770 -1.229 -1.976; C -0.133 -0.070 -2.130; H -0.772 -0.718 -2.709"}}, {"species": "CH2CHCH2", "spin_in_ωB97M-V": "doublet", "in_PBE0-D3(BJ)": {"bond_lengths_Å": {"C–H": [1.08, 1.09], "C–C": [1.38]}, "atoms_Å": "C 0.000 0.000 0.000; H -0.491 -0.915 0.302; H 0.839 0.341 0.595; C -0.421 0.713 -1.101; H -1.267 0.323 -1.661; C 0.154 1.884 -1.545; H -0.220 2.401 -2.418; H 1.000 2.319 -1.027"}}, {"species": "Ni(CH2CHCH2)", "spin_in_ωB97M-V": "doublet", "spins_relaxed_in_DFT": ["doublet", "quartet"], "in_PBE0-D3(BJ)": {"ligands": [{"ligand": "CH2CHCH2", "count": 1, "distances_Å": {"Ni–C": [1.909, 2.025, 2.025]}, "summed_bond_order": 1.26, "intrinsic_charge_e": -0.68}], "centre's_charge_e": {"intrinsic": 0.68, "Bader": 0.47}, "atoms_Å": "Ni 0.000 0.000 0.000; C -1.951 -0.420 0.339; H -2.379 -0.529 -0.655; H -2.588 0.082 1.058; C -1.027 -1.385 0.818; H -0.910 -1.483 1.896; C -0.068 -2.023 -0.011; H 0.657 -2.680 0.454; H -0.326 -2.278 -1.037"}}, {"species": "Cp", "spin_in_ωB97M-V": "doublet", "in_PBE0-D3(BJ)": {"bond_lengths_Å": {"C–H": [1.08], "C–C": [1.36, 1.37, 1.42, 1.44, 1.47]}, "atoms_Å": "C 0.000 0.000 0.000; H 0.212 0.166 -1.048; C 0.111 0.969 1.029; H 0.420 1.994 0.902; C -0.247 0.355 2.200; H -0.275 0.806 3.182; C -0.596 -1.044 1.906; H -0.916 -1.769 2.640; C -0.442 -1.245 0.572; H -0.614 -2.160 0.027"}}, {"species": "NiHCp", "spin_in_ωB97M-V": "triplet", "spins_relaxed_in_DFT": ["singlet", "triplet"], "other_low_spins'_electronic_energies_over_it_kJ_per_mol": {"broken-symmetry singlet": {"ωB97M-V": 40.4, "PBE0-D3(BJ)": 39.0, "r²SCAN-D4": 31.7, "ωB97M(2)": 15.7}}, "in_PBE0-D3(BJ)": {"ligands": [{"ligand": "Cp", "count": 1, "distances_Å": {"Ni–C": [2.146, 2.147, 2.162, 2.163, 2.181]}, "summed_bond_order": 0.97, "intrinsic_charge_e": -0.57}, {"ligand": "H", "count": 1, "distances_Å": {"Ni–H": [1.528]}, "summed_bond_order": 0.75, "intrinsic_charge_e": -0.4}], "centre's_charge_e": {"intrinsic": 0.97, "Bader": 0.73}, "atoms_Å": "Ni 0.000 0.000 0.000; C 0.727 1.988 0.442; H 1.774 2.247 0.425; C 0.004 1.520 1.564; H 0.411 1.336 2.546; C -1.325 1.261 1.155; H -2.114 0.869 1.776; C -1.429 1.586 -0.222; H -2.316 1.493 -0.831; C -0.162 2.035 -0.663; H 0.087 2.345 -1.666; H 0.612 -1.321 0.464"}}, {"species": "CH2CCH2", "spin_in_ωB97M-V": "singlet", "in_PBE0-D3(BJ)": {"bond_lengths_Å": {"C–H": [1.08], "C–C": [1.3]}, "atoms_Å": "C 0.000 0.000 0.000; H -0.101 0.753 0.773; H -0.840 -0.154 -0.668; C 1.090 -0.696 -0.121; C 2.181 -1.391 -0.241; H 2.994 -1.053 -0.872; H 2.307 -2.331 0.285"}}, {"species": "Ni", "spin_in_ωB97M-V": "triplet", "spins_relaxed_in_DFT": ["singlet", "triplet"], "other_low_spins'_electronic_energies_over_it_kJ_per_mol": {"broken-symmetry singlet": {"ωB97M-V": 23.7, "PBE0-D3(BJ)": 16.1, "r²SCAN-D4": 34.2, "ωB97M(2)": -5.8}}}, {"species": "cyclo[CH(CH2CHCH2)CHCHCHCH]", "spin_in_ωB97M-V": "singlet", "in_PBE0-D3(BJ)": {"bond_lengths_Å": {"C–H": [1.08, 1.09, 1.1], "C–C": [1.32, 1.34, 1.46, 1.49, 1.5, 1.54]}, "atoms_Å": "C 0.000 0.000 0.000; H 0.366 -1.002 -0.201; H -0.674 0.435 -0.728; C 0.363 0.657 1.091; H -0.021 1.663 1.254; C 1.285 0.133 2.140; H 1.564 -0.899 1.918; H 0.769 0.130 3.107; C 2.560 0.978 2.283; H 2.257 2.021 2.463; C 3.458 0.536 3.396; H 3.134 0.437 4.423; C 4.685 0.295 2.912; H 5.544 -0.033 3.482; C 4.687 0.543 1.472; H 5.549 0.422 0.828; C 3.463 0.935 1.090; H 3.140 1.181 0.089"}}], "relaxed_again_in_plane_waves": {"method": "From the same search, relaxed in rev-vdW-DF2 with the spin held, and with vibrations by finite differences. Its entropy is harmonic, at 1 bar, with softer modes raised to 50 cm⁻¹.", "species": [{"species": "Ni(CH2CHCH2)Cp", "in_rev-vdW-DF2": {"spin": "singlet", "entropy_at_298_K_J_per_mol_K": 385, "wavenumbers_cm⁻¹_(imaginary_as_negative)": "26 132 140 263 310 326 371 420 464 566 581 592 710 734 751 763 814 820 825 865 873 890 898 900 915 974 1003 1004 1036 1039 1107 1164 1204 1241 1328 1343 1369 1390 1430 1455 1463 3013 3015 3052 3101 3103 3130 3132 3142 3150 3158"}}]}, "notes_on_the_results": {"doubts": ["The fastest channel, Ni(CH2CHCH2)Cp → NiHCp + CH2CCH2, needs a change of spin, so its real rate may be lower by many powers of ten.", "ωB97M-V's energy of Ni(CH2CHCH2)Cp → NiHCp + CH2CCH2 is 70 kJ/mol below CCSD(T)'s 337 (both electronic), so the main value is unsure.", "The energy of Ni(CH2CHCH2)Cp → NiHCp + CH2CCH2 by ωB97M(2) lies 97 kJ/mol outside the other functionals' 267 to 313 (all electronic). Either side may be wrong.", "CCSD(T) is unsure for the saddle of Ni(CH2CHCH2)Cp → NiHCp + CH2CCH2, whose T1 diagnostic is 0.045.", "ωB97M-V's energy of Ni(CH2CHCH2)Cp → NiCp + CH2CHCH2 is 77 kJ/mol below CCSD(T)'s 373 (both electronic), so the main value is unsure.", "The energy of Ni(CH2CHCH2)Cp → NiCp + CH2CHCH2 by ωB97M(2) lies 69 kJ/mol outside the other functionals' 296 to 361 (all electronic). Either side may be wrong.", "ωB97M-V's energy of Ni(CH2CHCH2)Cp → Ni + cyclo[CH(CH2CHCH2)CHCHCHCH] is 101 kJ/mol below CCSD(T)'s 421 (both electronic), so the main value is unsure.", "The energy of Ni(CH2CHCH2)Cp → Ni + cyclo[CH(CH2CHCH2)CHCHCHCH] by ωB97M(2) lies 87 kJ/mol outside the other functionals' 320 to 425 (all electronic). Either side may be wrong.", "CCSD(T) is unsure for the saddle of Ni(CH2CHCH2)Cp → Ni + cyclo[CH(CH2CHCH2)CHCHCHCH], whose T1 diagnostic is 0.047.", "ωB97M-V's energy of Ni(CH2CHCH2)Cp → Ni(CH2CHCH2) + Cp is 77 kJ/mol below CCSD(T)'s 462 (both electronic), so the main value is unsure.", "The energy of Ni(CH2CHCH2)Cp → Ni(CH2CHCH2) + Cp by ωB97M(2) lies 78 kJ/mol outside the other functionals' 384 to 425 (all electronic). Either side may be wrong.", "CCSD(T) is unsure for Ni(CH2CHCH2)Cp, whose T1 diagnostic is 0.048.", "The DFT code warned of CH2CHCH2 in CCSD(T) (reference not lowest), so that method's value is less sure.", "CCSD(T) is unsure for Ni(CH2CHCH2), whose T1 diagnostic is 0.048.", "CCSD(T) is unsure for NiHCp, whose T1 diagnostic is 0.045.", "The DFT code warned of NiHCp in CCSD(T) (reference not lowest), so that method's value is less sure.", "The methods disagree on the spin of Ni: the broken-symmetry singlet is lower in ωB97M(2). Every value is for the triplet."]}, "run_times": ["search over shapes, conformers and spins, with the learned potential OrbMol-v2, 8 runs (7 to 19 atoms): 21 to 229 s each on 4 vCPUs (AMD EPYC, Intel Xeon).", "rev-vdW-DF2 relaxations and vibrations in plane waves, in the DFT code (19 atoms): 1,427 s on 8 vCPUs (AMD EPYC).", "single points in four functionals in plane waves, in the DFT code, 12 runs (1 to 19 atoms): 64 to 369 s each on 8 vCPUs (AMD EPYC).", "PBE0-D3(BJ) relaxations and vibrations, in the DFT code, 2 runs (18 to 19 atoms): 89 to 245 s each on 8 vCPUs (AMD EPYC).", "single points in four functionals, with PBE0's charges and bond orders, in the DFT code, 4 runs (18 to 19 atoms): 65 to 529 s each on 8 vCPUs (AMD EPYC).", "survey of the ways to fall apart, with the learned potential OrbMol-v2 (19 atoms): 56 s on 4 vCPUs (AMD EPYC).", "CCSD(T) in a triple-zeta basis, and MP2 in a quadruple-zeta one, in the DFT code, 7 runs (11 to 19 atoms): 154 to 2,744 s each on 16 vCPUs (AMD EPYC, Intel Xeon).", "PBE0-D3(BJ) relaxations and vibrations, in the DFT code, 7 runs (1 to 12 atoms): 21 to 534 s each on 4 vCPUs (AMD EPYC).", "single points in four functionals, with PBE0's charges and bond orders, in the DFT code, 10 runs (1 to 12 atoms): 17 to 449 s each on 4 vCPUs (AMD EPYC).", "CCSD(T) in a triple-zeta basis, and MP2 in a quadruple-zeta one, in the DFT code, 4 runs (8 to 10 atoms): 17 to 266 s each on 8 vCPUs (AMD EPYC).", "search for a saddle point, with the learned potential OrbMol-v2, 2 runs (19 atoms): 203 to 242 s each on 4 vCPUs (AMD EPYC).", "CCSD(T) in a triple-zeta basis, and MP2 in a quadruple-zeta one, in the DFT code, 2 runs (1 to 7 atoms): 6 to 18 s each on 4 vCPUs (AMD EPYC).", "PBE0-D3(BJ) saddle search and vibrations, in the DFT code, 2 runs (19 atoms): 175 to 356 s each on 8 vCPUs (AMD EPYC)."]}